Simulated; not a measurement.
{"formula": "CrSnO4", "space_group": "C2/m", "property": "magnetic ground state among collinear orders", "method": {"name": "r²SCAN+U (U = 1 eV on Cr)", "program": "dft", "known_error": "On oxides and halides with a U in our tests, it told rightly whether a magnet has a net moment or is an antiferromagnet in 158 of 184, missed measured ordered moments by 0.3 μB on average, and gave an order to 10 of 11 that really have none. Its competing phases and elements may have used one too. Put on one zero, their energies agreed within 0.13 meV per atom in nine of ten, but about one magnetic run in fifty ended in another state."}, "notes": ["The moments are spins alone, and a site's is that within a sphere whose radius is about 0.4 of its atom's shortest bond.", "A label such as O2 counts that element's sites, in the structure's order.", "The values with spin–orbit coupling rest on a further run, with no atom moved and the spins started along c. All the others leave it out.", "With a U, an order of the d orbitals can distort a crystal far more than it really does."], "caution": "Some of these results are doubtful; see the notes after them.", "structure": {"cell": {"a": 6.552, "b": 6.492, "c": 3.063, "beta": 91.56}, "sites": [["Cr", "2a", 0, 0, 0], ["Sn", "2d", 0, 0.5, 0.5], ["O", "4g", 0, 0.2942, 0], ["O", "4i", 0.1825, 0, 0.4882]], "relaxed_in": "r²SCAN+U (U = 1 eV on Cr)", "starting_structure": "a calculated one, made by putting other elements into a structure from the Materials Project or the Crystallography Open Database and relaxing it with the learned potential PET-OMat"}, "values": {"magnetic_order": "ferromagnetic", "kind_of_order_is_decided_in_this_method": true, "net_moment_μB_per_formula_unit": 2.0, "magnetisation_T": 0.36, "site_moments_μB": {"Cr": 1.81, "O2": -0.09}, "with_spin_orbit": {"sizes_of_spin_moments_μB": {"Cr": 1.81}, "net_spin_moment_μB_per_formula_unit": 2.0}, "without_it_on_the_same_k_points": {"sizes_of_spin_moments_μB": {"Cr": 1.81}, "net_spin_moment_μB_per_formula_unit": 2.0}, "list_of_orders": [{"order": "parallel spins", "energy_meV_per_magnetic_atom": 0}, {"order": "spins opposed in none of the Cr–Cr pairs at 3.06 Å, half at 4.61 Å and none at 6.55 Å", "energy_meV_per_magnetic_atom": 3.0}, {"order": "spins opposed in none of the Cr–Cr pairs at 3.06 Å, half at 4.61 Å and all at 6.55 Å", "energy_meV_per_magnetic_atom": 3.1}, {"order": "spins opposed in none of the Cr–Cr pairs at 3.06 Å, all at 4.61 Å and none at 6.55 Å", "energy_meV_per_magnetic_atom": 7.0}, {"order": "spins opposed in all of the Cr–Cr pairs at 3.06 Å, none at 4.61 Å and none at 6.55 Å", "energy_meV_per_magnetic_atom": 53}]}, "ground_state": {"method": "r²SCAN+U", "program": "dft", "energy_above_hull_meV_per_atom": 80}, "notes_on_the_results": {"notes": ["By their coarse meshes of k-points, the list's energies can be several meV off.", "The crystal's relaxation began in space group Cmmm with 6 atoms in the primitive cell, and didn't keep that symmetry.", "Another structure of this formula, one from Alexandria in space group P2_1/c, lies 11 meV per atom below the crystal.", "This is the lowest state found from 15 collinear starts. The list's distances and energies, per Cr, are from rougher runs with fewer k-points, on the structure relaxed from parallel spins. With the two compared states relaxed and with the full k-points, the best other state lies 3.1 meV per Cr higher. The list leaves out further states, from +28 up.", "The electrons with a U may settle in several states, and this is the lowest that a search found in this cell. The orbitals with a U have less symmetry than the starting structure, and the atoms were free to follow.", "In our tests on oxides of tetravalent or pentavalent Cr, so narrow a gap in r²SCAN with a U was typically a quarter of HSE06's. So it may be several times too narrow, though the only one that we could set against measurement was too wide."]}}